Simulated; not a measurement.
{"formula": "Ca2P6O17", "space_group": "P2_1", "property": "band gap under pressure", "method": {"name": "r²SCAN, from cells of slightly less and more volume with the shape and atoms relaxed, at 0 K", "program": "dft", "known_error": "In our tests of r²SCAN on nine mostly stiff crystals without moments, the gap's dE/d ln V was on average 1.0 eV from the measured one and its dE/dP 7 meV per GPa, though a soft crystal's error per GPa can be many times that."}, "notes": ["The remaining notes are on the crystal's structure and ground state.", "The gap in r²SCAN is typically 20 to 30% too narrow, by our tests."], "caution": "Some of these results are doubtful; see the notes after them.", "values": {"gap_slope_with_pressure_meV_per_GPa": 63.0, "gap_slope_with_log_volume_eV": -2.36, "least_direct_gap_slope_with_log_volume_eV": -2.08, "hydrostatic_bulk_modulus_GPa": 37.4}, "structure": {"cell": {"a": 5.774, "b": 18.264, "c": 7.661, "beta": 111.13}, "sites": [["Ca", "2a", 0.0931, 0, 0.1097], ["Ca", "2a", 0.0951, 0.6457, 0.6044], ["P", "2a", 0.2741, 0.4062, 0.3307], ["P", "2a", 0.2811, 0.2407, 0.8286], ["P", "2a", 0.3115, 0.394, 0.7265], ["P", "2a", 0.3165, 0.2518, 0.2244], ["P", "2a", 0.4742, 0.0436, 0.5629], ["P", "2a", 0.4918, 0.603, 0.0466], ["O", "2a", 0.069, 0.4384, 0.1757], ["O", "2a", 0.0736, 0.2116, 0.6703], ["O", "2a", 0.1013, 0.4097, 0.7867], ["O", "2a", 0.1106, 0.2314, 0.2851], ["O", "2a", 0.1962, 0.3855, 0.5001], ["O", "2a", 0.2023, 0.2598, 0.9981], ["O", "2a", 0.2263, 0.0587, 0.4152], ["O", "2a", 0.2363, 0.585, 0.9145], ["O", "2a", 0.2907, 0.0897, 1.0075], ["O", "2a", 0.2962, 0.5708, 0.4575], ["O", "2a", 0.3942, 0.3365, 0.281], ["O", "2a", 0.4081, 0.3109, 0.7859], ["O", "2a", 0.4479, 0.7111, 0.7187], ["O", "2a", 0.465, 0.9405, 0.2174], ["O", "2a", 0.4556, 0.0651, 0.7575], ["O", "2a", 0.4854, 0.6889, 0.0998], ["O", "2a", 0.4878, 0.9554, 0.5898]], "relaxed_in": "r²SCAN", "starting_structure": "a calculated one from the Materials Project"}, "ground_state": {"method": "r²SCAN", "program": "dft", "energy_above_hull_meV_per_atom": 3, "band_gap_eV": 6.25, "magnetic_order": "none"}, "notes_on_the_results": {"notes": ["With 2% less and more volume (steps of 0.02 in ln V), and the shape and atoms relaxed, the pressure changes by +0.71 and −0.79 GPa, which is a bulk modulus of 37.4 GPa. Each 1% of volume changes a by 0.70%, b by 0.18% and c by 0.06%, and the angles too.", "The r²SCAN gap changes by +49 meV when squeezed and by −45 meV when stretched, so dE/d ln V is −2.36 eV and dE/dP is 63.0 meV per GPa.", "The least direct gap changes by +44 meV when squeezed and by −39 meV when stretched, so its dE/d ln V is −2.08 eV and its dE/dP is 55.5 meV per GPa.", "Its elastic constants didn't settle whether the structure is mechanically stable, and these results are for it with its symmetry kept."]}, "run_times": {"this_property": ["r²SCAN relaxation in a fixed cell, 9 runs (50 atoms, 60 k-points): from 3.0 min to 4.8 min (both of those: 8 steps) on 16 vCPUs (Intel Xeon), summing to 35 min.", "r²SCAN single point with band energies, 3 runs (50 atoms, 12 k-points, bands at 44 k-points): 59 to 86 s each on 16 vCPUs (Intel Xeon), summing to 3.5 min.", "Together these used 10 vCPU-hours."]}}